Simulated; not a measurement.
{"material": "amorphous Nb₀.₉Mg₀.₁O₂.₃₅ on GaN", "family": "amorphous insulators on GaN and silicon carbide", "design": {"channel": "GaN", "host": "Nb", "guest": "Mg", "share": 0.1, "nitrogen": 0}, "what": "one cell of amorphous Nb₀.₉Mg₀.₁O₂.₃₅", "formula": "Mg3Nb28O73", "method": "Quenched from the melt with the learned potential PET-MAD, which also gave the vibrations, and relaxed with its cell in r²SCAN (our DFT code). The gap with vibrations is from one snapshot, so its difference from the gap at rest is noisy. A gap is at Γ. It passes over one filled level for every 20 anions, and up to as many empty ones that are spread over fewer than ten atoms. The number of empty levels that are passed over is 0 in r²SCAN, 0 in HSE06, and in dielectric-dependent PBE0 0 at rest and 1 in the snapshot. So those four gaps may not all end on the same level. With no empty level passed over in each, and the same filled ones, the gaps would be 3.51, 4.54, 5.25 and 4.94 eV. Our DFT code is version 0.2.0, and VASP is version 6.6.1, in our patched build r10. PET-MAD gives forces in two ways, as the gradient of its energy and by a quicker direct prediction, which needn't agree with it. This cell was quenched with the gradient, and the glasses in the method's own check against measurements with the direct forces. The optical permittivity is from r²SCAN in VASP.", "check_against_measurements": {"summary": "Barriers for holes were compared with 18 photoemission values from three groups, mostly of simple oxides on GaN. A change of insulator within one group's values was 0.63 eV off, against 1.03 eV for predicting no change, but among the metal oxides alone it was hardly better than predicting no change. Barriers for electrons failed the same check (1.6 eV off, no better than no change), and oxynitrides, the interface's own dipole and the other properties are unchecked.", "properties": {"barrier for holes": {"bar": "missed, with an error in a change of 0.63 eV, where 0.5 was allowed and predicting no change gives 1.03", "least_change_taken_as_resolved": "0.65 eV"}}, "failed": {"barrier for electrons": "an error in a change of 1.63 eV, against a bar of 0.50 and 1.60 for predicting no change"}}, "known_limit": "Against 12 measured cases on GaN and SiC, ten of this method's conduction edges were within about 0.8 eV, as often high as low. MgO's was about 3 eV too low, and that of an oxide of Al and Ti 1.5 eV too high. So a change in the barrier for electrons between insulators was no better than predicting none.", "caveats": ["By our own rule, a cell is partly crystallised if its cations' strongest Bragg peak is over half a perfect crystal's. Glassy ones have 0.15 to 0.4 of it, and some lie between.", "The hybrid's gaps of these glasses can miss those of real films by about 2 eV either way. Silica's is 9.9 eV against a measured 8.9 (Afanas'ev and Stesmans, 2000), and MgO's barriers on GaN are 2.3 eV for holes and 0.1 for electrons, against a measured 1.2 and 2.8 (Supardan and colleagues, 2019)."], "quench_ps": 13.8, "partly_crystallised": false, "density_g_cm3": 3.911, "optical_permittivity_zz": 4.102, "gap_ev": {"r2scan": 3.514, "hse06": 4.541, "dielectric_dependent_pbe0": 5.251, "dielectric_dependent_pbe0_with_vibrations": 5.08}, "cations": {"Mg": {"anions_around": 5.0, "median_bond_angstrom": 2.016}, "Nb": {"anions_around": 5.393, "median_bond_angstrom": 1.945}}, "largest_force_left_ev_angstrom": 0.032, "structure_from_learned_potential": {"lattice_angstrom": [[11.874, 0.0, 0.0], [0.0, 11.874, 0.0], [0.0, 0.0, 11.874]], "sites_fractional": [["O", 0.5781, 0.2126, 0.0897], ["O", 0.3999, 0.7333, 0.8115], ["Nb", 0.2156, 0.0712, 0.6593], ["O", 0.3948, 0.0924, 0.1153], ["Mg", 0.5728, 0.8004, 0.4886], ["O", 0.0775, 0.0841, 0.3091], ["O", 0.9963, 0.711, 0.9052], ["O", 0.698, 0.8203, 0.2185], ["O", 0.4325, 0.5919, 0.974], ["O", 0.4709, 0.7956, 0.0894], ["O", 0.7891, 0.8245, 0.9619], ["O", 0.1786, 0.7084, 0.74], ["Nb", 0.7004, 0.1816, 0.9957], ["O", 0.6596, 0.9348, 0.4405], ["O", 0.2862, 0.1085, 0.5268], ["Nb", 0.7208, 0.4878, 0.913], ["Nb", 0.4721, 0.2028, 0.2129], ["O", 0.4939, 0.3728, 0.2331], ["Nb", 0.4159, 0.4841, 0.5991], ["O", 0.1532, 0.4177, 0.6388], ["Nb", 0.0966, 0.367, 0.7772], ["O", 0.7568, 0.4464, 0.7535], ["Mg", 0.5405, 0.7536, 0.2319], ["Nb", 0.9436, 0.9563, 0.6921], ["O", 0.4476, 0.8041, 0.3649], ["Nb", 0.8652, 0.4454, 0.6436], ["O", 0.7068, 0.9908, 0.0566], ["O", 0.9555, 0.3289, 0.6933], ["O", 0.792, 0.2, 0.1427], ["O", 0.8861, 0.5736, 0.3332], ["O", 0.8, 0.9605, 0.7628], ["O", 0.8629, 0.7155, 0.1592], ["O", 0.4371, 0.3538, 0.9628], ["Nb", 0.289, 0.8189, 0.3696], ["O", 0.2871, 0.9819, 0.3436], ["O", 0.4642, 0.784, 0.6156], ["Nb", 0.3185, 0.7749, 0.6785], ["Nb", 0.2242, 0.1239, 0.372], ["O", 0.1623, 0.4789, 0.3337], ["O", 0.5458, 0.1343, 0.315], ["O", 0.5127, 0.4889, 0.4616], ["Nb", 0.5796, 0.707, 0.7358], ["Nb", 0.4622, 0.4775, 0.0685], ["O", 0.3238, 0.6028, 0.6131], ["Nb", 0.3529, 0.2911, 0.8436], ["O", 0.8451, 0.1073, 0.9417], ["O", 0.5306, 0.5611, 0.6799], ["Nb", 0.5721, 0.4906, 0.3177], ["O", 0.9871, 0.4367, 0.4887], ["O", 0.2, 0.9743, 0.1193], ["O", 0.0688, 0.5691, 0.1336], ["O", 0.0762, 0.0321, 0.6107], ["Nb", 0.8009, 0.9755, 0.4121], ["Nb", 0.7009, 0.9452, 0.8859], ["O", 0.8551, 0.8124, 0.3967], ["O", 0.0012, 0.1184, 0.1124], ["O", 0.0543, 0.5074, 0.8229], ["O", 0.9359, 0.3126, 0.2902], ["O", 0.8712, 0.9897, 0.5508], ["Nb", 0.8099, 0.8774, 0.1088], ["O", 0.2824, 0.9337, 0.7089], ["O", 0.8486, 0.5272, 0.9761], ["O", 0.3127, 0.2135, 0.286], ["Nb", 0.0311, 0.6667, 0.7681], ["Nb", 0.8996, 0.1616, 0.2398], ["O", 0.0155, 0.024, 0.8203], ["O", 0.6279, 0.0898, 0.8842], ["O", 0.2115, 0.2083, 0.738], ["O", 0.6724, 0.7424, 0.6245], ["O", 0.1346, 0.2507, 0.4438], ["Nb", 0.3015, 0.0437, 0.0], ["O", 0.6503, 0.6548, 0.3567], ["Nb", 0.2039, 0.5675, 0.1983], ["Mg", 0.9519, 0.636, 0.0446], ["O", 0.0135, 0.2725, 0.8948], ["Nb", 0.8685, 0.4251, 0.3795], ["O", 0.3069, 0.47, 0.1299], ["Nb", 0.0704, 0.9527, 0.1972], ["O", 0.7198, 0.3161, 0.9258], ["O", 0.2547, 0.8038, 0.5175], ["O", 0.3151, 0.3992, 0.4939], ["Nb", 0.0028, 0.1291, 0.9458], ["O", 0.6205, 0.4769, 0.0392], ["O", 0.6604, 0.6255, 0.8518], ["Nb", 0.1597, 0.3984, 0.4716], ["O", 0.8766, 0.9817, 0.2478], ["O", 0.5071, 0.5858, 0.2047], ["O", 0.2537, 0.6922, 0.0715], ["O", 0.924, 0.5901, 0.6632], ["O", 0.7774, 0.4118, 0.5134], ["O", 0.4087, 0.3611, 0.712], ["O", 0.9782, 0.809, 0.6893], ["Nb", 0.369, 0.7496, 0.9892], ["O", 0.1215, 0.8463, 0.2945], ["O", 0.2659, 0.6788, 0.2981], ["Nb", 0.7955, 0.7056, 0.305], ["O", 0.2246, 0.3685, 0.8828], ["O", 0.9727, 0.892, 0.0834], ["O", 0.8133, 0.1331, 0.3755], ["O", 0.3213, 0.9006, 0.9415], ["O", 0.1689, 0.1153, 0.9588], ["O", 0.5927, 0.8517, 0.8308], ["O", 0.7148, 0.4302, 0.3039], ["O", 0.3763, 0.1388, 0.8812]]}, "structure_after_r2scan": {"lattice_angstrom": [[11.952, -0.32, -0.017], [-0.32, 11.719, -0.018], [-0.017, -0.018, 11.657]], "sites_fractional": [["O", 0.5904, 0.2042, 0.092], ["O", 0.4154, 0.7306, 0.8056], ["Nb", 0.2459, 0.0854, 0.6735], ["O", 0.3986, 0.0779, 0.0921], ["Mg", 0.577, 0.8009, 0.4803], ["O", 0.0759, 0.0794, 0.313], ["O", 0.9993, 0.7266, 0.9018], ["O", 0.6792, 0.8231, 0.225], ["O", 0.4154, 0.5754, 0.9663], ["O", 0.4579, 0.7889, 0.0773], ["O", 0.7886, 0.8256, 0.9685], ["O", 0.1945, 0.7067, 0.7556], ["Nb", 0.7152, 0.1808, 0.0001], ["O", 0.6703, 0.9461, 0.4578], ["O", 0.3002, 0.1397, 0.5361], ["Nb", 0.7175, 0.4935, 0.9159], ["Nb", 0.4699, 0.1962, 0.2009], ["O", 0.4982, 0.3657, 0.2324], ["Nb", 0.4157, 0.4736, 0.6096], ["O", 0.1481, 0.4339, 0.6386], ["Nb", 0.0923, 0.3728, 0.7778], ["O", 0.7467, 0.445, 0.7538], ["Mg", 0.5211, 0.7537, 0.2278], ["Nb", 0.9729, 0.9528, 0.6914], ["O", 0.4431, 0.8207, 0.3626], ["Nb", 0.8576, 0.4452, 0.646], ["O", 0.711, 0.9926, 0.0606], ["O", 0.9466, 0.3322, 0.6984], ["O", 0.8099, 0.1916, 0.1453], ["O", 0.9038, 0.5955, 0.3551], ["O", 0.8295, 0.9529, 0.7615], ["O", 0.8176, 0.6933, 0.1594], ["O", 0.4098, 0.3198, 0.9905], ["Nb", 0.2874, 0.8222, 0.3692], ["O", 0.2767, 0.9871, 0.3656], ["O", 0.4699, 0.7777, 0.6069], ["Nb", 0.3248, 0.7733, 0.6702], ["Nb", 0.2227, 0.1337, 0.3801], ["O", 0.1643, 0.4968, 0.3399], ["O", 0.528, 0.1271, 0.3118], ["O", 0.5116, 0.4738, 0.464], ["Nb", 0.5852, 0.709, 0.7319], ["Nb", 0.445, 0.4683, 0.0692], ["O", 0.3281, 0.5904, 0.6183], ["Nb", 0.3242, 0.2817, 0.8555], ["O", 0.8587, 0.0999, 0.9391], ["O", 0.5357, 0.5536, 0.6784], ["Nb", 0.5651, 0.4947, 0.3194], ["O", 0.9871, 0.4372, 0.4911], ["O", 0.1831, 0.9666, 0.1013], ["O", 0.0516, 0.5788, 0.1399], ["O", 0.1079, 0.0338, 0.6199], ["Nb", 0.8117, 0.9703, 0.4183], ["Nb", 0.7239, 0.9479, 0.8818], ["O", 0.8381, 0.8065, 0.3884], ["O", 0.0098, 0.108, 0.1139], ["O", 0.0524, 0.5127, 0.8344], ["O", 0.9388, 0.3288, 0.2816], ["O", 0.9008, 0.9851, 0.5483], ["Nb", 0.7926, 0.8754, 0.1245], ["O", 0.3015, 0.9307, 0.6852], ["O", 0.8429, 0.5466, 0.9785], ["O", 0.3076, 0.2054, 0.272], ["Nb", 0.0415, 0.6662, 0.773], ["Nb", 0.9186, 0.1678, 0.2473], ["O", 0.0424, 0.0185, 0.8329], ["O", 0.6483, 0.0907, 0.8793], ["O", 0.1909, 0.2273, 0.739], ["O", 0.6769, 0.7409, 0.6158], ["O", 0.1271, 0.2562, 0.4373], ["Nb", 0.2888, 0.034, 0.9907], ["O", 0.6207, 0.6662, 0.3666], ["Nb", 0.1934, 0.5741, 0.187], ["Mg", 0.9455, 0.6678, 0.0515], ["O", 0.0155, 0.2759, 0.901], ["Nb", 0.8777, 0.44, 0.3797], ["O", 0.2913, 0.4652, 0.1326], ["Nb", 0.061, 0.9422, 0.1997], ["O", 0.7399, 0.3213, 0.9396], ["O", 0.2522, 0.7751, 0.5138], ["O", 0.3133, 0.3887, 0.4953], ["Nb", 0.0151, 0.1298, 0.9487], ["O", 0.6025, 0.4717, 0.03], ["O", 0.6601, 0.6303, 0.8515], ["Nb", 0.1625, 0.4069, 0.4726], ["O", 0.878, 0.9796, 0.246], ["O", 0.4917, 0.5812, 0.2054], ["O", 0.239, 0.6757, 0.0471], ["O", 0.9255, 0.5894, 0.6667], ["O", 0.7763, 0.4121, 0.5049], ["O", 0.3987, 0.3559, 0.7334], ["O", 0.0063, 0.8071, 0.677], ["Nb", 0.3599, 0.7405, 0.9702], ["O", 0.12, 0.8445, 0.2989], ["O", 0.2716, 0.6949, 0.2706], ["Nb", 0.7755, 0.681, 0.3102], ["O", 0.2201, 0.3882, 0.8847], ["O", 0.9628, 0.8488, 0.1072], ["O", 0.8354, 0.1335, 0.3814], ["O", 0.3026, 0.8887, 0.9262], ["O", 0.1912, 0.1549, 0.971], ["O", 0.6112, 0.8584, 0.8181], ["O", 0.722, 0.4885, 0.2979], ["O", 0.3414, 0.1126, 0.8287]]}, "run_times": ["r²SCAN and HSE06 on the channel's crystal in our DFT code (4 atoms): 11 s on 16 vCPUs (Intel Xeon).", "melt and quench of the insulator on the channel with PET-MAD, 10 runs (281 atoms): 823 to 2,126 s each on 16 vCPUs (AMD EPYC, Intel Xeon).", "r²SCAN relaxation of the stack in our DFT code, 10 runs (371 atoms): 437 to 1,902 s each on 16 vCPUs (AMD EPYC, Intel Xeon).", "melt, quench and vibrations of the glass with PET-MAD, on its energy's gradient, 6 runs (104 atoms): 2,005 to 3,654 s each on 4 vCPUs (AMD EPYC, Intel Xeon).", "r²SCAN relaxation of the glass in our DFT code, 6 runs (104 atoms): 171 to 1,879 s each on 16 vCPUs (AMD EPYC, Intel Xeon).", "levels of the glass in our DFT code, once with HSE06 and twice with dielectric-dependent PBE0, 6 runs (104 atoms): 229 to 874 s each on 16 vCPUs (AMD EPYC, Intel Xeon)."]}